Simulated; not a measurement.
{"material": "P-3m1 Co₂AlSi₂(01-11) on I4₁/amd YSi₂(001)", "family": "joints between two conductors", "design": {"substrate": "YSi2", "film": "Co2AlSi2", "fit": 1}, "method": "One abrupt interface between two stoichiometric slabs in vacuum, at 0 K, with the film strained to the substrate. Indices are on the axes of each space group's standard setting. Each crystal was relaxed beforehand in r²SCAN+rVV10 in VASP. The learned potential PET-MAD ranked its faces and endings, and with D3 chose the arrangement, and but for magnetic metals and some other magnets set the film's thinning and inner displacements and each slab's far face, which DFT holds as they are. r²SCAN+rVV10 in our DFT code (PAW, 480 eV, dipole correction) relaxed up to 6 Å on each side of the interface, and the same atoms of each slab alone, for up to three pairs of endings. The values are those of the pair with the highest work of separation less the cost of its two cuts, which is the potential's less what the bare slabs gain in DFT.", "check_against_measurements": {"summary": "The works were compared with published values for 30 pairs. The 6 pairs of solid elements, whose values rest on estimated surface energies, were 0.27 J/m² off (root mean square), but the 24 of a metal on a carbide, nitride or boride, mostly measured as liquid drops and then raised by 28% (the median by which the solid metals' calculated surface energies exceed their liquids' measured surface tensions), were 1.3 J/m² too high on average, and their differences hardly beat predicting none (1.15 against 1.26 J/m²). The work functions of 41 faces, nearly all of elements, were 0.31 eV off, and 0.11 eV too low on average. Works between other compounds, and the distance, are unchecked. About a fifth of the library was added after this comparison: most of its magnets, ordered alloys and semimetals, every crystal of over 24 atoms, and those with Pr, Nd or a noble gas.", "properties": {"work of separation": {"bar": "missed, with an error in a change of 1.18 J/m², against a bar of 0.45 and 1.44 for predicting no change", "least_change_taken_as_resolved": "1.45 J/m²"}, "contact potential": {"bar": "missed, with an error in a change of 0.41 eV, against a bar of 0.30 and 0.82 for predicting no change", "least_change_taken_as_resolved": "0.45 eV"}}}, "warnings": ["Nothing tests how far the two crystals would react in time, or whether this interface could be grown. Other faces, endings or oxygen contents can give very different values."], "caution": "Some of these results are doubtful; see the notes after them.", "substrate": {"formula": "YSi2", "space_group": "I4_1/amd", "lattice_lengths_A": [3.953, 3.953, 14.593], "face": "(001)", "cells_in_the_ending": 1, "outer_planes_before_relaxing": "Si, Y at 1.2 Å, Si at 2.4 Å", "on_the_relaxed_bare_face": "each element's outermost atom lies at a depth of 0.0 Å for Si and 1.1 Å for Y", "bare_work_function_eV": 4.48}, "film": {"formula": "Co2AlSi2", "space_group": "P-3m1", "lattice_lengths_A": [3.884, 3.884, 4.58], "face": "(01-11)", "cells_in_the_ending": 1, "outer_planes_before_relaxing": "Si, Co at 0.4 Å, Al at 0.9 Å, Co at 1.3 Å", "on_the_relaxed_bare_face": "each element's outermost atom lies at a depth of 0.0 Å for Si, 0.2 Å for Al and 0.3 Å for Co", "note": "The lattice lengths are the unstrained crystal's, and the bare levels the strained film's.", "bare_work_function_eV": 4.54}, "fit": "3 cells of Co₂AlSi₂(01-11) on 4 of YSi₂(001), with [1-101] along [010], in 62.5 Å² and 123 atoms; the film is strained by −1.6% and −4.0% in the plane and +2.1% along its normal", "values": {"work_of_separation_J_per_m2": 2.37, "shortest_distance_across_A": 2.18, "contact_potential_eV": 0.07}, "standard_errors": {}, "definitions": {"work_of_separation_J_per_m2": "The energy to part the interface into two relaxed slabs, with the film still strained.", "shortest_distance_across_A": "The shortest distance between an atom of the substrate and one of the film.", "contact_potential_eV": "The film's work function less the substrate's, on the bare faces that join."}, "search": ["the learned potential PET-MAD, with D3's dispersion, relaxed 32 placings, and has a work of separation of 2.47 J/m² for this one", "YSi₂ ends, before relaxing and in one cell of its face, in Si, Y at 1.2 Å, Si at 2.4 Å", "Co₂AlSi₂ ends, before relaxing and in one cell of its face, in Si, Co at 0.4 Å, Al at 0.9 Å, Co at 1.3 Å"], "other_endings": [], "bonding": "shortest distance across 2.18 Å (Co–Si, the film's atom first); contacts within 1.17 times their covalent radii and 0.7 Å of both atoms' shortest: Co–Si 11.2 per nm² at 2.18–2.42 Å, Si–Si 6.4 per nm² at 2.32–2.55 Å, Al–Si 4.8 per nm² at 2.57–2.60 Å, Si–Y 3.2 per nm² at 3.04–3.09 Å, Co–Y 1.6 per nm² at 3.67 Å", "structure": {"cell_A": [[7.905, 0.0, 0.0], [0.0, 7.905, 0.0], [0.0, 0.0, 40.32]], "symbols": "Si Y Si Si Y Si Si Y Si Si Y Si Si Y Si Si Y Si Si Y Si Si Y Si Si Y Si Si Y Si Si Y Si Si Y Si Si Y Si Si Y Si Si Y Si Si Y Si Si Co Al Co Si Si Co Al Co Si Si Co Al Co Si Si Co Al Co Si Si Co Al Co Si Si Co Al Co Si Si Co Al Co Si Si Co Al Co Si Si Co Al Co Si Si Co Al Co Si Si Co Al Co Si Si Co Al Co Si Si Co Al Co Si Si Co Al Co Si Si Co Al Co Si", "substrate_atoms": 48, "positions_from_the_learned_potential_A": [[1.98, 7.9, 6.68], [0.0, 1.97, 7.78], [1.98, 7.9, 8.97], [1.98, 1.97, 10.22], [7.91, 7.9, 11.41], [1.98, 1.98, 12.53], [0.0, 1.98, 13.78], [1.96, 7.89, 14.88], [0.08, 2.17, 16.11], [0.05, 0.0, 17.2], [1.94, 2.02, 18.43], [4.26, 3.72, 19.66], [1.98, 3.95, 6.68], [0.0, 5.93, 7.78], [1.98, 3.95, 8.97], [1.98, 5.93, 10.22], [7.91, 3.95, 11.41], [1.98, 5.93, 12.53], [0.0, 5.93, 13.78], [2.01, 3.97, 14.84], [0.07, 5.77, 16.18], [0.0, 4.04, 17.94], [1.9, 6.04, 18.8], [4.23, 1.17, 20.15], [5.93, 7.9, 6.68], [3.96, 1.97, 7.78], [5.93, 7.9, 8.97], [5.93, 1.97, 10.22], [3.95, 7.9, 11.41], [5.93, 1.98, 12.53], [3.95, 1.98, 13.78], [5.94, 7.89, 14.92], [3.87, 1.92, 16.12], [3.84, 0.01, 17.66], [5.94, 1.96, 18.04], [6.81, 3.75, 20.15], [5.93, 3.95, 6.68], [3.96, 5.93, 7.78], [5.93, 3.95, 8.97], [5.93, 5.93, 10.22], [3.95, 3.95, 11.41], [5.93, 5.93, 12.53], [3.95, 5.93, 13.78], [5.9, 3.97, 14.95], [3.88, 6.03, 16.13], [3.85, 4.0, 17.34], [5.89, 6.02, 18.32], [7.7, 0.22, 19.47], [4.33, 3.66, 33.64], [2.15, 3.2, 33.35], [2.47, 5.52, 33.3], [0.39, 4.96, 32.46], [3.41, 1.95, 32.02], [1.73, 3.62, 31.12], [2.11, 5.87, 30.7], [7.82, 5.44, 30.2], [2.96, 2.39, 29.71], [3.34, 4.64, 29.32], [1.67, 6.32, 28.36], [4.68, 3.31, 27.94], [2.47, 2.88, 27.45], [2.9, 5.09, 26.96], [0.64, 4.7, 26.55], [4.23, 3.75, 25.62], [1.98, 3.37, 25.17], [2.38, 5.6, 24.7], [0.17, 5.15, 24.2], [3.2, 2.1, 23.83], [1.53, 3.8, 22.87], [1.86, 6.13, 22.46], [2.37, 0.33, 21.71], [2.78, 2.65, 21.26], [3.1, 4.89, 21.29], [1.7, 1.02, 33.64], [7.42, 0.56, 33.35], [7.74, 2.88, 33.3], [5.66, 2.33, 32.46], [0.77, 7.22, 32.02], [7.0, 0.99, 31.12], [7.38, 3.24, 30.7], [5.18, 2.8, 30.2], [0.33, 7.66, 29.71], [0.71, 2.01, 29.32], [6.94, 3.69, 28.36], [2.04, 0.67, 27.94], [7.74, 0.24, 27.45], [0.26, 2.45, 26.96], [5.91, 2.07, 26.55], [1.6, 1.11, 25.61], [7.24, 0.75, 25.2], [7.67, 2.95, 24.71], [5.46, 2.52, 24.23], [0.57, 7.42, 23.83], [6.79, 1.19, 22.9], [7.16, 3.46, 22.42], [7.62, 5.64, 21.78], [0.13, 7.87, 21.59], [0.57, 2.15, 21.14], [6.97, 6.29, 33.64], [4.79, 5.83, 33.35], [5.1, 0.25, 33.3], [3.03, 7.6, 32.46], [6.04, 4.58, 32.02], [4.36, 6.26, 31.12], [4.75, 0.6, 30.7], [2.55, 0.17, 30.2], [5.6, 5.02, 29.71], [5.98, 7.28, 29.32], [4.3, 1.05, 28.36], [7.31, 5.94, 27.94], [5.1, 5.51, 27.45], [5.53, 7.72, 26.96], [3.27, 7.34, 26.55], [6.88, 6.39, 25.61], [4.61, 6.01, 25.17], [5.03, 0.31, 24.71], [2.83, 7.81, 24.19], [5.88, 4.78, 23.85], [4.19, 6.45, 22.86], [4.53, 0.82, 22.42], [4.91, 3.07, 22.07], [5.34, 5.2, 21.22], [5.84, 7.41, 21.08]], "relaxed_positions_A": [[1.98, 7.9, 6.68], [0.0, 1.97, 7.78], [1.98, 7.9, 8.97], [1.98, 1.97, 10.22], [7.91, 7.9, 11.41], [1.98, 1.98, 12.53], [0.0, 1.98, 13.78], [1.95, 7.91, 14.88], [0.06, 2.21, 16.13], [0.03, 0.01, 17.23], [1.89, 2.06, 18.47], [4.26, 3.72, 19.7], [1.98, 3.95, 6.68], [0.0, 5.93, 7.78], [1.98, 3.95, 8.97], [1.98, 5.93, 10.22], [7.91, 3.95, 11.41], [1.98, 5.93, 12.53], [0.0, 5.93, 13.78], [1.98, 3.96, 14.85], [0.03, 5.74, 16.23], [-0.04, 4.07, 18.1], [1.84, 6.08, 18.84], [4.21, 1.16, 20.22], [5.93, 7.9, 6.68], [3.96, 1.97, 7.78], [5.93, 7.9, 8.97], [5.93, 1.97, 10.22], [3.95, 7.9, 11.41], [5.93, 1.98, 12.53], [3.95, 1.98, 13.78], [5.94, 7.9, 14.89], [3.85, 1.82, 16.18], [3.83, 0.07, 18.05], [5.92, 1.99, 18.05], [6.81, 3.77, 20.23], [5.93, 3.95, 6.68], [3.96, 5.93, 7.78], [5.93, 3.95, 8.97], [5.93, 5.93, 10.22], [3.95, 3.95, 11.41], [5.93, 5.93, 12.53], [3.95, 5.93, 13.78], [5.89, 3.96, 14.9], [3.86, 6.12, 16.18], [3.84, 4.0, 17.31], [5.87, 6.04, 18.38], [7.65, 0.25, 19.52], [4.35, 3.64, 33.72], [2.17, 3.18, 33.43], [2.48, 5.5, 33.38], [0.41, 4.94, 32.55], [3.42, 1.93, 32.1], [1.74, 3.61, 31.21], [2.13, 5.86, 30.78], [7.83, 5.42, 30.28], [2.98, 2.37, 29.79], [3.36, 4.63, 29.4], [1.68, 6.3, 28.44], [4.69, 3.29, 28.03], [2.48, 2.86, 27.54], [2.91, 5.07, 27.05], [0.65, 4.69, 26.63], [4.26, 3.72, 25.69], [1.99, 3.36, 25.24], [2.4, 5.58, 24.77], [0.19, 5.13, 24.25], [3.22, 2.09, 23.89], [1.55, 3.79, 22.93], [1.86, 6.12, 22.51], [2.37, 0.35, 21.83], [2.8, 2.65, 21.3], [3.09, 4.9, 21.32], [1.71, 1.01, 33.72], [7.44, 0.55, 33.43], [7.75, 2.86, 33.38], [5.68, 2.31, 32.55], [0.79, 7.2, 32.1], [7.01, 0.97, 31.21], [7.4, 3.22, 30.78], [5.2, 2.78, 30.28], [0.34, 7.64, 29.79], [0.72, 1.99, 29.4], [6.95, 3.67, 28.44], [2.06, 0.65, 28.03], [7.75, 0.23, 27.54], [0.28, 2.43, 27.05], [5.92, 2.05, 26.63], [1.62, 1.08, 25.68], [7.25, 0.73, 25.27], [7.69, 2.93, 24.78], [5.48, 2.5, 24.29], [0.58, 7.4, 23.91], [6.81, 1.16, 22.95], [7.18, 3.44, 22.46], [7.62, 5.62, 21.85], [0.16, 7.84, 21.64], [0.59, 2.12, 21.21], [6.98, 6.28, 33.72], [4.81, 5.82, 33.43], [5.12, 0.23, 33.38], [3.04, 7.58, 32.55], [6.06, 4.56, 32.1], [4.38, 6.24, 31.21], [4.76, 0.59, 30.78], [2.56, 0.15, 30.28], [5.61, 5.0, 29.79], [5.99, 7.26, 29.4], [4.32, 1.03, 28.44], [7.33, 5.92, 28.03], [5.12, 5.5, 27.54], [5.55, 7.7, 27.05], [3.29, 7.32, 26.63], [6.9, 6.36, 25.69], [4.62, 5.99, 25.24], [5.04, 0.29, 24.78], [2.85, 7.79, 24.25], [5.89, 4.76, 23.9], [4.2, 6.43, 22.93], [4.54, 0.79, 22.44], [4.94, 3.04, 22.12], [5.33, 5.18, 21.3], [5.87, 7.39, 21.16]], "largest_force_eV_per_A": 0.04}, "notes_on_the_results": {"warnings": ["The joined cell has rearranged, moving an atom of Si in YSi₂ by 1.3 Å, and another search could end elsewhere."]}, "run_times": ["structure search with the learned potential PET-MAD and D3 (123 atoms): 161 s on 16 vCPUs (AMD EPYC).", "r²SCAN+rVV10 relaxation of a slab in our DFT code, 3 runs (48 to 123 atoms): 32 to 151 s each on 16 vCPUs (Intel Xeon).", "r²SCAN+rVV10 single point of a slab in our DFT code, 3 runs (48 to 123 atoms): 39 to 203 s each on 16 vCPUs (Intel Xeon)."]}